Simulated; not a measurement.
{"formula": "Ca2MgPt2", "space_group": "Immm", "property": "phonon-limited electrical resistivity", "method": {"name": "Harmonic phonons and their coupling to the electrons by linear response in PBEsol, with spin–orbit coupling, and then the Boltzmann equation, whose result our own script scales to the converged plasma energy", "program": "dft", "known_error": "In our tests on 16 heavy metals it gave 0.6 to 1.3 times the measured resistivities, and typically 0.85 times."}, "notes": ["The mesh of phonons stands for a supercell 12 Å wide. The electrons' smearing of 0.4 eV, with which the phonons were calculated, can hide a weak charge-density wave. For the sums over the Fermi surface, the phonons and their coupling were interpolated onto a much denser mesh.", "The resistivity that is given without an axis is the inverse of the conductivity's mean over directions, the mean free path is a mean too, and the plasma energy a root mean square.", "In our tests on 19 superconductors, which were without spin–orbit coupling, λ in PBEsol missed the value inferred from experiment by a factor of 1.4 on average.", "It's in PBEsol since the DFT code's linear response in r²SCAN doesn't take spin–orbit coupling."], "caution": "Some of these results are doubtful; see the notes after them.", "values": {"resistivity_300K_microohm_cm": 11, "resistivity_by_axis_300K_microohm_cm": {"a": 9.4, "b": 12, "c": 14}, "resistivity_rise_300K_percent_per_K": 0.35, "resistivity_77K_microohm_cm": 2.1, "resistivity_of_8nm_wire_along_best_of_three_axes_300K_microohm_cm": 23, "current_weighted_mean_free_path_300K_nm": 15, "drude_lifetime_300K_fs": 21, "electronic_thermal_conductivity_by_wiedemann_franz_300K_W_per_m_K": 64, "plasma_energy_eV": 4.5, "plasma_energy_by_axis_eV": {"a": 5.0, "b": 4.7, "c": 3.9}, "root_mean_square_fermi_speed_1e6_m_per_s": 0.61, "states_of_both_spins_at_fermi_level_per_eV_per_atom": 0.46, "electron_phonon_coupling_lambda": 0.22, "transport_electron_phonon_coupling": 0.21, "phonon_energy_below_which_half_of_the_transport_coupling_lies_meV": 12, "phonon_energy_below_which_half_of_the_resistivity_at_77K_lies_meV": 10}, "structure": {"cell": {"a": 4.3, "b": 5.833, "c": 8.762}, "sites": [["Ca", "4i", 0, 0, 0.3], ["Mg", "2b", 0, 0.5, 0.5], ["Pt", "4g", 0, 0.2677, 0]], "relaxed_in": "r²SCAN", "starting_structure": "a calculated one from the Materials Project"}, "ground_state": {"method": "r²SCAN", "program": "dft", "energy_above_hull_meV_per_atom": 0, "magnetic_order": "none"}, "notes_on_the_results": {"notes": ["The values aren't for the structure given, but for the one to which it relaxes again in PBEsol without spin–orbit coupling, where its volume is 2.1% smaller.", "The density of states is averaged over much less than 0.1 eV, and a mean over that range differs from it.", "In μΩ cm, the resistivity is 1207 times the transport coupling, λ_tr, over the square of the plasma energy in eV, times 0.97 for how fully 300 K excites the phonons, and times 0.97 for the rest: the current favours the states that scatter least, and the bands change within kT of the Fermi level. The rise with temperature and the value at 77 K are by Ziman's formula, which at 77 K lay 10 to 80% above the full Boltzmann equation in our tests.", "The wire is a square one along a, the best of three directions at right angles, whose walls scatter every electron diffusely. Wires in other directions may differ: in our two tests on cubic metals, they gave up to 7% more in NiAl, and about twice as much in ReO₃.", "The mean free path isn't scaled to the converged plasma energy, and its convergence with the mesh for the Fermi surface wasn't checked. With an eighth of the points on the mesh for the Fermi surface, the resistivity comes out 4% lower, and changes by up to 5% along single directions, and the wire's differs by under 1%. The full mesh's density of states is within 3% of the converged one. The phonons' own mesh wasn't refined. At q = (0, 0.5, 0.5) and q = (0.5, 0, 0.5) in the reciprocal axes of the cell that is given, where a distortion would double the primitive cell, the phonons are merely interpolated, so an instability there could be missed."]}, "run_times": {"this_property": ["PBEsol single point, 2 runs (5 atoms): 8 s (96 k-points) and 18 s (864 k-points) on 4 vCPUs (AMD EPYC).", "PBEsol relaxation (5 atoms, 432 k-points, 5 steps): 21 s on 4 vCPUs (AMD EPYC).", "PBEsol+SOC DFPT electron–phonon coupling with its ground state, Boltzmann resistivity and Eliashberg equations (5 atoms, 432 k-points, 16-point q-mesh, 8,192-point fine k- and q-mesh): 2.3 h on 60 vCPUs (Intel Xeon).", "Together these used 141 vCPU-hours."]}}